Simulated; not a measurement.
{"series": "Wet etching of Si(CH₃)₃–CH₃, with 3 further water molecules", "what_changes": "the etchant", "about": "These values are gathered from the members' own records, and the series may have further members that aren't given here. A pair of members is compared in the methods that have both. The methods disagree on it if two put it in opposite orders, each by more than any stated margin, and it's otherwise too close to tell if one is within that margin. Signs are counted likewise. A percentage is null where the mean size is within the margin. Agreement between methods doesn't show that they're right.", "quantities": [{"quantity": "the free-energy barrier at 25 °C, in kJ/mol, as the largest rise from the separate reactants, their complex or an intermediate", "methods_and_checks": ["Each cluster is a free molecule, whose name gives the bond that breaks after a dash, or as atoms 1 and 2 of its SMILES, and one step's rate isn't a film's etch rate. The functionals' values are def2-TZVPD single points by PySCF 2.15.1, in SMD water unless another continuum is named, on B3LYP-D4's structures, which a learned potential proposed, and with B3LYP-D4's vibrations. Any CCSD(T) is Psi4 1.11's DLPNO, with MP2's correction to the basis limit and ωB97M-V's solvation. The separate reactants are the cluster alone, and the etchant with its waters, each at 1 mol/L but for water, which is pure. Every method's barrier is along the path whose top is the lowest found by ωB97M-V, though it may start from a minimum beside that path, and every method's highest free energy is on that same path, which needn't be the lowest by the other methods. These calculations missed their check against measurements. ωB97M-V's barriers are 13 kJ/mol (17%) off on average for molecules in water, and order 49 of 53 clearly different pairs rightly, but its differences are about as far off as the measured ones are large. Against films' etch rates it's 27 kJ/mol (30%) off for Si, Ge and their compounds, and 44 (54%) too low for metals' oxides. It orders only 24 of 35 clear pairs of films rightly, and wrongly makes nitride faster than silica in dilute HF, and Ge slower than Si in H₂O₂.", {"for": ["OH⁻", "H₃O⁺ (hydrolysis)"], "about": "Water's own path also runs in such a bath, so a barrier above water's doesn't mean that this etchant slows the step."}, {"for": ["H₃O⁺ (hydrolysis)"], "about": "H₃O⁺ has to stay beside the bond, and one of its own few waters attacks, so its barrier is probably higher than in a bath. "}], "members": [{"member": "water", "note": "Dissociative.", "ωB97M-V": 216.9, "PBE0-D3(BJ)": 213.5, "r²SCAN-D4": 202.7, "LC-ωPBE-D3(BJ)": 219.4, "CCSD(T)": 233.0, "ωB97M-V in C-PCM": 232.7}, {"member": "OH⁻", "note": "Direct. Its record lists a doubt.", "ωB97M-V": 171.1, "PBE0-D3(BJ)": 182.9, "r²SCAN-D4": 172.6, "LC-ωPBE-D3(BJ)": 191.2, "CCSD(T)": 176.3, "ωB97M-V in C-PCM": 172.7}, {"member": "H₃O⁺ (hydrolysis)", "note": "Dissociative.", "ωB97M-V": 155.8, "PBE0-D3(BJ)": 149.9, "r²SCAN-D4": 144.3, "LC-ωPBE-D3(BJ)": 156.3, "CCSD(T)": 166.1, "ωB97M-V in C-PCM": 158.6}, {"member": "HF", "note": "Direct.", "ωB97M-V": 161.2, "PBE0-D3(BJ)": 161.6, "r²SCAN-D4": 150.5, "LC-ωPBE-D3(BJ)": 160.5, "CCSD(T)": 173.4, "ωB97M-V in C-PCM": 176.7}, {"member": "F⁻", "note": "Direct. Its record lists a doubt.", "ωB97M-V": 193.7, "PBE0-D3(BJ)": 202.5, "r²SCAN-D4": 187.3, "LC-ωPBE-D3(BJ)": 214.1, "CCSD(T)": 201.9, "ωB97M-V in C-PCM": 193.9}, {"member": "HF₂⁻", "note": "Direct. Its record lists a doubt.", "ωB97M-V": 181.0, "PBE0-D3(BJ)": 190.5, "r²SCAN-D4": 174.0, "LC-ωPBE-D3(BJ)": 195.2, "ωB97M-V in C-PCM": 189.4}], "agreement": {"margin": 4.0, "all methods": {"on_each_member's_sign": {"agree": 6, "disagree": 0}, "on_each_pair's_order": {"agree": 13, "disagree": 0, "too_close_to_tell": 2}}, "PBE0-D3(BJ) against ωB97M-V": {"on_each_member's_sign": {"agree": 6, "disagree": 0}, "on_each_pair's_order": {"agree": 15, "disagree": 0}, "mean_difference": 3.53, "mean_absolute_difference_as_percent_of_the_mean_size": 3.7, "mean_absolute_difference_in_changes_between_members_as_percent_of_their_mean_size": 32.8}, "r²SCAN-D4 against ωB97M-V": {"on_each_member's_sign": {"agree": 6, "disagree": 0}, "on_each_pair's_order": {"agree": 14, "disagree": 0, "too_close_to_tell": 1}, "mean_difference": -8.05, "mean_absolute_difference_as_percent_of_the_mean_size": 4.8, "mean_absolute_difference_in_changes_between_members_as_percent_of_their_mean_size": 23.6}, "LC-ωPBE-D3(BJ) against ωB97M-V": {"on_each_member's_sign": {"agree": 6, "disagree": 0}, "on_each_pair's_order": {"agree": 14, "disagree": 0, "too_close_to_tell": 1}, "mean_difference": 9.5, "mean_absolute_difference_as_percent_of_the_mean_size": 5.4, "mean_absolute_difference_in_changes_between_members_as_percent_of_their_mean_size": 42.6}, "ωB97M-V in C-PCM against ωB97M-V": {"on_each_member's_sign": {"agree": 6, "disagree": 0}, "on_each_pair's_order": {"agree": 14, "disagree": 0, "too_close_to_tell": 1}, "mean_difference": 7.38, "mean_absolute_difference_as_percent_of_the_mean_size": 4.1, "mean_absolute_difference_in_changes_between_members_as_percent_of_their_mean_size": 30.3}, "CCSD(T) against ωB97M-V": {"on_each_member's_sign": {"agree": 5, "disagree": 0}, "on_each_pair's_order": {"agree": 9, "disagree": 0, "too_close_to_tell": 1}, "mean_difference": 10.4, "mean_absolute_difference_as_percent_of_the_mean_size": 5.8, "mean_absolute_difference_in_changes_between_members_as_percent_of_their_mean_size": 16.7}}}, {"quantity": "the path's highest free energy above the separate reactants at 25 °C, in kJ/mol", "methods_and_checks": ["Each cluster is a free molecule, whose name gives the bond that breaks after a dash, or as atoms 1 and 2 of its SMILES, and one step's rate isn't a film's etch rate. The functionals' values are def2-TZVPD single points by PySCF 2.15.1, in SMD water unless another continuum is named, on B3LYP-D4's structures, which a learned potential proposed, and with B3LYP-D4's vibrations. Any CCSD(T) is Psi4 1.11's DLPNO, with MP2's correction to the basis limit and ωB97M-V's solvation. The separate reactants are the cluster alone, and the etchant with its waters, each at 1 mol/L but for water, which is pure. Every method's barrier is along the path whose top is the lowest found by ωB97M-V, though it may start from a minimum beside that path, and every method's highest free energy is on that same path, which needn't be the lowest by the other methods. These calculations missed their check against measurements. ωB97M-V's barriers are 13 kJ/mol (17%) off on average for molecules in water, and order 49 of 53 clearly different pairs rightly, but its differences are about as far off as the measured ones are large. Against films' etch rates it's 27 kJ/mol (30%) off for Si, Ge and their compounds, and 44 (54%) too low for metals' oxides. It orders only 24 of 35 clear pairs of films rightly, and wrongly makes nitride faster than silica in dilute HF, and Ge slower than Si in H₂O₂.", {"for": ["OH⁻", "H₃O⁺ (hydrolysis)"], "about": "Water's own path also runs in such a bath, so a barrier above water's doesn't mean that this etchant slows the step."}, {"for": ["H₃O⁺ (hydrolysis)"], "about": "H₃O⁺ has to stay beside the bond, and one of its own few waters attacks, so its barrier is probably higher than in a bath. "}], "members": [{"member": "water", "ωB97M-V": 216.9, "PBE0-D3(BJ)": 213.5, "r²SCAN-D4": 202.7, "LC-ωPBE-D3(BJ)": 219.4, "CCSD(T)": 233.0, "ωB97M-V in C-PCM": 232.7}, {"member": "OH⁻", "ωB97M-V": 171.1, "PBE0-D3(BJ)": 182.9, "r²SCAN-D4": 172.6, "LC-ωPBE-D3(BJ)": 191.2, "CCSD(T)": 176.3, "ωB97M-V in C-PCM": 172.7}, {"member": "H₃O⁺ (hydrolysis)", "ωB97M-V": 155.8, "PBE0-D3(BJ)": 149.9, "r²SCAN-D4": 144.3, "LC-ωPBE-D3(BJ)": 156.3, "CCSD(T)": 166.1, "ωB97M-V in C-PCM": 158.6}, {"member": "HF", "ωB97M-V": 161.2, "PBE0-D3(BJ)": 161.6, "r²SCAN-D4": 150.5, "LC-ωPBE-D3(BJ)": 160.5, "CCSD(T)": 173.4, "ωB97M-V in C-PCM": 176.7}, {"member": "F⁻", "ωB97M-V": 193.7, "PBE0-D3(BJ)": 202.5, "r²SCAN-D4": 187.3, "LC-ωPBE-D3(BJ)": 214.1, "CCSD(T)": 201.9, "ωB97M-V in C-PCM": 193.9}, {"member": "HF₂⁻", "ωB97M-V": 181.0, "PBE0-D3(BJ)": 190.5, "r²SCAN-D4": 174.0, "LC-ωPBE-D3(BJ)": 195.2, "ωB97M-V in C-PCM": 189.4}], "agreement": {"margin": 4.0, "all methods": {"on_each_member's_sign": {"agree": 6, "disagree": 0}, "on_each_pair's_order": {"agree": 13, "disagree": 0, "too_close_to_tell": 2}}, "PBE0-D3(BJ) against ωB97M-V": {"on_each_member's_sign": {"agree": 6, "disagree": 0}, "on_each_pair's_order": {"agree": 15, "disagree": 0}, "mean_difference": 3.53, "mean_absolute_difference_as_percent_of_the_mean_size": 3.7, "mean_absolute_difference_in_changes_between_members_as_percent_of_their_mean_size": 32.8}, "r²SCAN-D4 against ωB97M-V": {"on_each_member's_sign": {"agree": 6, "disagree": 0}, "on_each_pair's_order": {"agree": 14, "disagree": 0, "too_close_to_tell": 1}, "mean_difference": -8.05, "mean_absolute_difference_as_percent_of_the_mean_size": 4.8, "mean_absolute_difference_in_changes_between_members_as_percent_of_their_mean_size": 23.6}, "LC-ωPBE-D3(BJ) against ωB97M-V": {"on_each_member's_sign": {"agree": 6, "disagree": 0}, "on_each_pair's_order": {"agree": 14, "disagree": 0, "too_close_to_tell": 1}, "mean_difference": 9.5, "mean_absolute_difference_as_percent_of_the_mean_size": 5.4, "mean_absolute_difference_in_changes_between_members_as_percent_of_their_mean_size": 42.6}, "ωB97M-V in C-PCM against ωB97M-V": {"on_each_member's_sign": {"agree": 6, "disagree": 0}, "on_each_pair's_order": {"agree": 14, "disagree": 0, "too_close_to_tell": 1}, "mean_difference": 7.38, "mean_absolute_difference_as_percent_of_the_mean_size": 4.1, "mean_absolute_difference_in_changes_between_members_as_percent_of_their_mean_size": 30.3}, "CCSD(T) against ωB97M-V": {"on_each_member's_sign": {"agree": 5, "disagree": 0}, "on_each_pair's_order": {"agree": 9, "disagree": 0, "too_close_to_tell": 1}, "mean_difference": 10.4, "mean_absolute_difference_as_percent_of_the_mean_size": 5.8, "mean_absolute_difference_in_changes_between_members_as_percent_of_their_mean_size": 16.7}}}, {"quantity": "the free energy of the whole reaction with the neutral reagent, between separate molecules with no explicit water at 25 °C, in kJ/mol", "methods_and_checks": ["Each cluster is a free molecule, whose name gives the bond that breaks after a dash, or as atoms 1 and 2 of its SMILES, and one step's rate isn't a film's etch rate. The functionals' values are def2-TZVPD single points by PySCF 2.15.1, in SMD water unless another continuum is named, on B3LYP-D4's structures, which a learned potential proposed, and with B3LYP-D4's vibrations. Any CCSD(T) is Psi4 1.11's DLPNO, with MP2's correction to the basis limit and ωB97M-V's solvation. The separate reactants are the cluster alone, and the etchant with its waters, each at 1 mol/L but for water, which is pure.", "Against eight measured equilibria, ωB97M-V's net reactions are 28 kJ/mol (109%) too favourable for the four in which HF replaces a borate's OH, and 6 (47%) off on average for the rest.", {"for": ["HF"], "about": "Against the NBS tables (Wagman et al., J. Phys. Chem. Ref. Data 11, Suppl. 2, 1982), ωB97M-V in SMD hydrates a lone HF 14 kJ/mol (43%) too weakly, and a water 4 kJ/mol (16%) too strongly, which by itself makes the side with HF too high."}], "members": [{"member": "water", "ωB97M-V": -100.4, "PBE0-D3(BJ)": -93.5, "r²SCAN-D4": -103.6, "LC-ωPBE-D3(BJ)": -95.4, "CCSD(T)": -98.8, "ωB97M-V in C-PCM": -106.6}, {"member": "HF", "ωB97M-V": -144.8, "PBE0-D3(BJ)": -136.2, "r²SCAN-D4": -149.8, "LC-ωPBE-D3(BJ)": -139.0, "CCSD(T)": -142.3, "ωB97M-V in C-PCM": -148.1}], "agreement": {"margin": 4.0, "all methods": {"on_each_member's_sign": {"agree": 2, "disagree": 0}, "on_each_pair's_order": {"agree": 1, "disagree": 0}}, "PBE0-D3(BJ) against ωB97M-V": {"on_each_member's_sign": {"agree": 2, "disagree": 0}, "on_each_pair's_order": {"agree": 1, "disagree": 0}, "mean_difference": 7.75, "mean_absolute_difference_as_percent_of_the_mean_size": 6.3, "mean_absolute_difference_in_changes_between_members_as_percent_of_their_mean_size": 3.8}, "r²SCAN-D4 against ωB97M-V": {"on_each_member's_sign": {"agree": 2, "disagree": 0}, "on_each_pair's_order": {"agree": 1, "disagree": 0}, "mean_difference": -4.1, "mean_absolute_difference_as_percent_of_the_mean_size": 3.3, "mean_absolute_difference_in_changes_between_members_as_percent_of_their_mean_size": 4.1}, "LC-ωPBE-D3(BJ) against ωB97M-V": {"on_each_member's_sign": {"agree": 2, "disagree": 0}, "on_each_pair's_order": {"agree": 1, "disagree": 0}, "mean_difference": 5.4, "mean_absolute_difference_as_percent_of_the_mean_size": 4.4, "mean_absolute_difference_in_changes_between_members_as_percent_of_their_mean_size": 1.8}, "CCSD(T) against ωB97M-V": {"on_each_member's_sign": {"agree": 2, "disagree": 0}, "on_each_pair's_order": {"agree": 1, "disagree": 0}, "mean_difference": 2.05, "mean_absolute_difference_as_percent_of_the_mean_size": 1.7, "mean_absolute_difference_in_changes_between_members_as_percent_of_their_mean_size": 2.0}, "ωB97M-V in C-PCM against ωB97M-V": {"on_each_member's_sign": {"agree": 2, "disagree": 0}, "on_each_pair's_order": {"agree": 1, "disagree": 0}, "mean_difference": -4.75, "mean_absolute_difference_as_percent_of_the_mean_size": 3.9, "mean_absolute_difference_in_changes_between_members_as_percent_of_their_mean_size": 6.5}}}]}